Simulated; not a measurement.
{"material": "amorphous Sc₀.₆Si₀.₄O₁.₀₃N₀.₄₄ on SiGe₃", "family": "amorphous insulators on silicon, germanium and other cubic channels", "design": {"channel": "SiGe3", "host": "Sc", "guest": "Si", "share": 0.4, "nitrogen": 0.3}, "what": "one periodic stack of amorphous Sc₀.₆Si₀.₄O₁.₀₃N₀.₄₄ and SiGe₃(001), with two interfaces", "formula": "Sc33Ge64N29O66Si46", "method": "A stack is periodic, with two abrupt interfaces on SiGe₃(001), and has no native oxide, interlayer, hydrogen or fixed charge. The insulator has just enough extra anions to take the electrons of the faces' cut bonds. The channel is an unstrained, ordered cell of eight atoms, and not a random alloy. The insulator was melted and quenched between the faces by the learned potential PET-MAD, with every mass set to 25 u, under restraints that keep the channel whole, its back bonds free of anions, the anions apart and the film unpolarised. Then r²SCAN relaxed it for up to about eight steps at one k-point, with the channel's inner planes held, and lined up the two sides by the potentials at their atoms. The insulator's edges are medians over 6 cells of the glass alone, which PET-MAD quenched and r²SCAN relaxed. They are from PBE0 with 1/ε∞ of exact exchange, in one snapshot of PET-MAD's zero-point and 300 K vibrations. The channel's edges are HSE06's at r²SCAN's lattice, with the valence edge raised as spin–orbit coupling raises r²SCAN's. The code is our DFT code, but for the channel's lattice and spin–orbit shift and the glass's ε∞, which are VASP's.", "check_against_measurements": {"summary": "This method failed its check, against internal photoemission from one group on 12 channels and photoemission from seven groups on silicon. Between channels, a change in the insulator's conduction edge over the channel's valence edge was 0.68 eV off (root mean square), where 0.5 was allowed and predicting no change gives 0.70. A change of insulator was 0.69 eV off for electrons, against 0.64, and 0.87 for holes, against 0.92. Without silica, both were about twice as far off as predicting no change. Against internal photoemission, the conduction edges of insulators other than silica lay 0.5 eV too low on silicon, on average, and 0.5 eV too high on germanium. Barriers for holes were 0.7 eV too high on average, and Al₂O₃'s and HfO₂'s on silicon 0.9 to 2.3 eV too high. Nine of the alloy channels weren't compared, SiGe among them. The channel's gap, which the barrier for electrons subtracts, is unchecked, as are the density, the permittivity and the bonds.", "properties": {}}, "caveats": ["The potential feels no long-range field, and it sets where the ions near the interface end up, and so the interface's dipole. Melting eight pairs again in r²SCAN moved their mean barriers by up to 0.7 eV, and the standard errors leave that out.", "A stack has a gap if r²SCAN gives it over 0.3 eV at its one k-point. The others are averaged in, and the mean is unsound if they are the majority.", "By our own rule, a cell is partly crystallised if its cations' strongest Bragg peak is over half a perfect crystal's. Glassy ones have 0.15 to 0.4 of it, and some lie between.", "The hybrid's gaps of these glasses can miss those of real films by about 2 eV either way. Silica's is 9.9 eV against a measured 8.9 (Afanas'ev and Stesmans, 2000)."], "this_stack": {"electron_barrier_ev": 2.233, "hole_barrier_ev": 2.239, "r2scan_gap_at_one_k_point_ev": 0.802}, "mean_of_all_stacks": {"electron_barrier_ev": 2.571, "hole_barrier_ev": 1.9, "percent_with_a_gap": 70.0}, "partly_crystallised": false, "strongest_bragg_peak_of_the_cations": 0.189, "mean_atom_of_the_channel_faces": {"bonds_to_insulator_anions": 1.938, "bonds_to_insulator_cations": 0.0, "bonds_along_the_face": 0.0, "share_with_under_four_bonds": 0.062}, "largest_force_left_ev_angstrom": 0.057, "quench_ps": 13.8, "structure_from_learned_potential": {"lattice_angstrom": [[11.229, 0.0, 0.0], [0.0, 11.229, 0.0], [0.0, 0.0, 31.901]], "sites_fractional": [["Ge", 0.9917, 0.9866, 0.4468], ["Ge", 0.272, 0.2677, 0.4394], ["Ge", 0.9757, 0.4639, 0.4436], ["Ge", 0.2716, 0.7577, 0.4325], ["Ge", 0.4804, 0.9748, 0.4436], ["Ge", 0.7734, 0.2624, 0.4383], ["Ge", 0.4856, 0.4757, 0.4318], ["Ge", 0.7667, 0.7706, 0.4473], ["Ge", 0.3738, 0.1159, 0.397], ["Ge", 0.3764, 0.6175, 0.3895], ["Ge", 0.8833, 0.1195, 0.3968], ["Ge", 0.8712, 0.6229, 0.401], ["Si", 0.1272, 0.3776, 0.3973], ["Si", 0.1267, 0.8806, 0.3977], ["Si", 0.6313, 0.3664, 0.3933], ["Si", 0.6277, 0.8736, 0.3994], ["Si", 0.246, 0.9993, 0.3528], ["Si", 0.2436, 0.4968, 0.3513], ["Si", 0.7492, 0.9981, 0.3546], ["Si", 0.7496, 0.5006, 0.3536], ["Ge", 0.0046, 0.2505, 0.3534], ["Ge", 0.001, 0.7492, 0.3552], ["Ge", 0.5004, 0.2446, 0.3525], ["Ge", 0.5072, 0.7525, 0.3524], ["Ge", 0.1264, 0.1236, 0.308], ["Ge", 0.3736, 0.3764, 0.308], ["Ge", 0.1264, 0.6236, 0.308], ["Ge", 0.3736, 0.8764, 0.308], ["Ge", 0.6264, 0.1236, 0.308], ["Ge", 0.8736, 0.3764, 0.308], ["Ge", 0.6264, 0.6236, 0.308], ["Ge", 0.8736, 0.8764, 0.308], ["Ge", 0.0014, 0.9986, 0.263], ["Ge", 0.2486, 0.2514, 0.263], ["Ge", 0.0014, 0.4986, 0.263], ["Ge", 0.2486, 0.7514, 0.263], ["Ge", 0.5014, 0.9986, 0.263], ["Ge", 0.7486, 0.2514, 0.263], ["Ge", 0.5014, 0.4986, 0.263], ["Ge", 0.7486, 0.7514, 0.263], ["Ge", 0.3736, 0.1236, 0.219], ["Ge", 0.3736, 0.6236, 0.219], ["Ge", 0.8736, 0.1236, 0.219], ["Ge", 0.8736, 0.6236, 0.219], ["Si", 0.1264, 0.3764, 0.219], ["Si", 0.1264, 0.8764, 0.219], ["Si", 0.6264, 0.3764, 0.219], ["Si", 0.6264, 0.8764, 0.219], ["Si", 0.2486, 0.9986, 0.176], ["Si", 0.2486, 0.4986, 0.176], ["Si", 0.7486, 0.9986, 0.176], ["Si", 0.7486, 0.4986, 0.176], ["Ge", 0.0014, 0.2514, 0.176], ["Ge", 0.0014, 0.7514, 0.176], ["Ge", 0.5014, 0.2514, 0.176], ["Ge", 0.5014, 0.7514, 0.176], ["Ge", 0.1264, 0.1236, 0.132], ["Ge", 0.3736, 0.3764, 0.132], ["Ge", 0.1264, 0.6236, 0.132], ["Ge", 0.3736, 0.8764, 0.132], ["Ge", 0.6264, 0.1236, 0.132], ["Ge", 0.8736, 0.3764, 0.132], ["Ge", 0.6264, 0.6236, 0.132], ["Ge", 0.8736, 0.8764, 0.132], ["Ge", 0.0024, 0.004, 0.0861], ["Ge", 0.2493, 0.2501, 0.0873], ["Ge", 0.0083, 0.4986, 0.0869], ["Ge", 0.2499, 0.7477, 0.0884], ["Ge", 0.5029, 0.0047, 0.0856], ["Ge", 0.7485, 0.2458, 0.0841], ["Ge", 0.5061, 0.4977, 0.0844], ["Ge", 0.7563, 0.7443, 0.0872], ["Ge", 0.3781, 0.1382, 0.0417], ["Ge", 0.377, 0.6297, 0.0421], ["Ge", 0.8804, 0.1251, 0.0376], ["Ge", 0.889, 0.6255, 0.0418], ["Si", 0.1356, 0.3795, 0.0432], ["Si", 0.1439, 0.8879, 0.0473], ["Si", 0.626, 0.3683, 0.0385], ["Si", 0.642, 0.8779, 0.046], ["Si", 0.2787, 0.9904, 0.002], ["Si", 0.2646, 0.4932, 0.9998], ["Si", 0.7687, 0.978, 0.9986], ["Si", 0.7805, 0.474, 0.005], ["Ge", 0.9981, 0.2768, 0.9951], ["Ge", 0.0072, 0.7859, 0.0014], ["Ge", 0.4652, 0.2817, 0.9878], ["Ge", 0.4792, 0.7994, 0.0071], ["Si", 0.6184, 0.1207, 0.5135], ["N", 0.3607, 0.4074, 0.9706], ["O", 0.2341, 0.5677, 0.6235], ["Sc", 0.707, 0.752, 0.7723], ["Sc", 0.8848, 0.0469, 0.5631], ["Si", 0.7072, 0.5749, 0.9228], ["Si", 0.9171, 0.638, 0.7951], ["O", 0.7019, 0.0552, 0.5484], ["O", 0.0025, 0.7283, 0.5074], ["O", 0.1973, 0.6806, 0.7538], ["Sc", 0.9312, 0.9581, 0.7866], ["Si", 0.1631, 0.6599, 0.9291], ["Sc", 0.0182, 0.7913, 0.7141], ["N", 0.4109, 0.5726, 0.7389], ["N", 0.7647, 0.9155, 0.8773], ["O", 0.7839, 0.6949, 0.9103], ["Sc", 0.6362, 0.7771, 0.878], ["N", 0.2805, 0.2066, 0.5769], ["O", 0.679, 0.0252, 0.9631], ["N", 0.0848, 0.7895, 0.9475], ["Si", 0.1174, 0.0907, 0.7588], ["O", 0.0014, 0.3333, 0.8612], ["O", 0.5891, 0.7686, 0.8188], ["O", 0.0764, 0.0022, 0.589], ["N", 0.9066, 0.7773, 0.7758], ["N", 0.7222, 0.4686, 0.5477], ["N", 0.3846, 0.053, 0.8122], ["N", 0.4474, 0.1985, 0.9369], ["O", 0.5638, 0.5705, 0.4647], ["O", 0.1707, 0.8085, 0.6156], ["N", 0.3075, 0.678, 0.9106], ["O", 0.3305, 0.8276, 0.8376], ["O", 0.2568, 0.4358, 0.5546], ["O", 0.4588, 0.712, 0.5423], ["N", 0.2477, 0.1607, 0.7473], ["O", 0.4749, 0.4323, 0.8578], ["Sc", 0.1602, 0.1108, 0.5379], ["O", 0.6962, 0.3512, 0.8272], ["Sc", 0.1664, 0.2942, 0.7045], ["O", 0.0838, 0.0654, 0.8102], ["O", 0.2503, 0.9118, 0.9017], ["O", 0.0758, 0.6035, 0.8943], ["Si", 0.7058, 0.0374, 0.7557], ["O", 0.1657, 0.4526, 0.7312], ["O", 0.0635, 0.2557, 0.9442], ["O", 0.9709, 0.2111, 0.557], ["O", 0.8693, 0.8902, 0.455], ["Si", 0.8687, 0.7449, 0.5326], ["O", 0.8779, 0.3836, 0.9842], ["Sc", 0.237, 0.0094, 0.8443], ["O", 0.8541, 0.7579, 0.6844], ["N", 0.7174, 0.5869, 0.6327], ["N", 0.781, 0.5896, 0.8053], ["Si", 0.7236, 0.7137, 0.6664], ["Sc", 0.8284, 0.3343, 0.87], ["O", 0.6007, 0.4895, 0.7705], ["Sc", 0.1184, 0.4704, 0.857], ["N", 0.5588, 0.445, 0.6875], ["Si", 0.5955, 0.4896, 0.6378], ["O", 0.484, 0.8647, 0.898], ["Sc", 0.3575, 0.3136, 0.5301], ["Sc", 0.5338, 0.2663, 0.8471], ["N", 0.4435, 0.2851, 0.791], ["Sc", 0.8467, 0.2333, 0.7331], ["O", 0.4886, 0.4556, 0.5448], ["Sc", 0.5311, 0.0359, 0.9295], ["Sc", 0.6264, 0.2587, 0.6724], ["O", 0.7025, 0.1697, 0.4761], ["N", 0.6129, 0.9204, 0.7507], ["N", 0.6142, 0.3546, 0.6137], ["Si", 0.1109, 0.6281, 0.5044], ["Si", 0.3614, 0.1681, 0.7808], ["Sc", 0.8888, 0.844, 0.9136], ["Sc", 0.0313, 0.1682, 0.8886], ["Si", 0.6057, 0.3757, 0.5614], ["O", 0.5645, 0.2471, 0.5366], ["N", 0.877, 0.3549, 0.4672], ["O", 0.19, 0.6721, 0.5438], ["O", 0.0792, 0.9539, 0.7453], ["Sc", 0.3531, 0.5812, 0.5701], ["O", 0.2081, 0.1529, 0.8804], ["O", 0.1726, 0.5734, 0.9711], ["Sc", 0.4021, 0.5092, 0.9088], ["Sc", 0.8416, 0.9467, 0.6668], ["O", 0.4708, 0.5548, 0.6221], ["O", 0.0247, 0.1885, 0.7384], ["O", 0.539, 0.1161, 0.6475], ["Sc", 0.4205, 0.4613, 0.7979], ["Si", 0.3497, 0.8073, 0.888], ["O", 0.8449, 0.154, 0.8782], ["O", 0.8202, 0.3849, 0.7602], ["Sc", 0.5335, 0.8448, 0.6991], ["N", 0.5102, 0.026, 0.4964], ["O", 0.2966, 0.3463, 0.662], ["Si", 0.1315, 0.9475, 0.633], ["N", 0.6659, 0.8532, 0.6512], ["Sc", 0.4153, 0.89, 0.5322], ["O", 0.8689, 0.649, 0.5705], ["Sc", 0.6034, 0.6118, 0.5206], ["Si", 0.7476, 0.0553, 0.8575], ["Si", 0.731, 0.4521, 0.7911], ["O", 0.7606, 0.4542, 0.9048], ["N", 0.9115, 0.4223, 0.5962], ["N", 0.7738, 0.055, 0.8039], ["N", 0.6341, 0.6796, 0.7123], ["O", 0.6155, 0.1104, 0.8718], ["Si", 0.3279, 0.6995, 0.7303], ["O", 0.0413, 0.4995, 0.4985], ["Si", 0.2009, 0.6921, 0.6483], ["Sc", 0.9156, 0.3723, 0.5343], ["O", 0.0266, 0.9772, 0.9013], ["Sc", 0.4646, 0.8901, 0.7977], ["O", 0.2481, 0.4974, 0.8081], ["O", 0.8366, 0.0096, 0.7294], ["O", 0.2333, 0.2192, 0.491], ["O", 0.1879, 0.6492, 0.4622], ["Sc", 0.1971, 0.3503, 0.6092], ["N", 0.4058, 0.9216, 0.9825], ["O", 0.2533, 0.4086, 0.894], ["O", 0.3863, 0.3708, 0.4608], ["O", 0.7058, 0.5605, 0.9736], ["N", 0.0335, 0.5535, 0.7986], ["O", 0.0755, 0.2743, 0.6499], ["O", 0.2475, 0.0151, 0.649], ["N", 0.747, 0.7271, 0.5021], ["O", 0.8741, 0.8843, 0.9787], ["Sc", 0.1049, 0.8448, 0.5514], ["O", 0.8057, 0.2796, 0.6765], ["O", 0.3951, 0.8195, 0.7462], ["N", 0.8191, 0.0697, 0.6218], ["O", 0.0246, 0.9232, 0.666], ["Sc", 0.3637, 0.5105, 0.6722], ["O", 0.6704, 0.1646, 0.7334], ["O", 0.5736, 0.6133, 0.9079], ["Sc", 0.2625, 0.26, 0.9281], ["Sc", 0.6363, 0.0052, 0.6098], ["O", 0.2442, 0.9425, 0.5349], ["N", 0.173, 0.0365, 0.9686], ["Si", 0.1592, 0.5443, 0.7703], ["O", 0.468, 0.9759, 0.5846], ["O", 0.0341, 0.0207, 0.499], ["Sc", 0.9127, 0.26, 0.6257], ["Si", 0.807, 0.5287, 0.5907], ["O", 0.3772, 0.8515, 0.4617], ["O", 0.0847, 0.6767, 0.6768], ["Si", 0.1347, 0.9349, 0.9334], ["Sc", 0.3754, 0.0979, 0.6173], ["O", 0.9075, 0.8676, 0.5557], ["Si", 0.5578, 0.5501, 0.7253], ["N", 0.3246, 0.7126, 0.6778]]}, "structure_after_r2scan": {"lattice_angstrom": [[11.229, 0.0, 0.0], [0.0, 11.229, 0.0], [0.0, 0.0, 31.901]], "sites_fractional": [["Ge", 0.9839, 0.9862, 0.4446], ["Ge", 0.2662, 0.2682, 0.4375], ["Ge", 0.9688, 0.4627, 0.4421], ["Ge", 0.2654, 0.7594, 0.4308], ["Ge", 0.473, 0.9764, 0.4418], ["Ge", 0.7652, 0.2634, 0.4371], ["Ge", 0.4802, 0.4757, 0.4309], ["Ge", 0.7591, 0.7709, 0.4448], ["Ge", 0.3691, 0.1175, 0.3958], ["Ge", 0.3718, 0.6179, 0.3892], ["Ge", 0.8772, 0.122, 0.3963], ["Ge", 0.8675, 0.6225, 0.401], ["Si", 0.1225, 0.3785, 0.3968], ["Si", 0.1224, 0.8819, 0.3967], ["Si", 0.6262, 0.368, 0.393], ["Si", 0.6217, 0.8745, 0.3988], ["Si", 0.244, 0.9986, 0.3517], ["Si", 0.2416, 0.496, 0.3505], ["Si", 0.7472, 0.9972, 0.3538], ["Si", 0.7481, 0.4998, 0.353], ["Ge", 0.0025, 0.2495, 0.3525], ["Ge", 0.9986, 0.7477, 0.3547], ["Ge", 0.4991, 0.2446, 0.3516], ["Ge", 0.5048, 0.7516, 0.3517], ["Ge", 0.1264, 0.1236, 0.308], ["Ge", 0.3736, 0.3764, 0.308], ["Ge", 0.1264, 0.6236, 0.308], ["Ge", 0.3736, 0.8764, 0.308], ["Ge", 0.6264, 0.1236, 0.308], ["Ge", 0.8736, 0.3764, 0.308], ["Ge", 0.6264, 0.6236, 0.308], ["Ge", 0.8736, 0.8764, 0.308], ["Ge", 0.0014, 0.9986, 0.263], ["Ge", 0.2486, 0.2514, 0.263], ["Ge", 0.0014, 0.4986, 0.263], ["Ge", 0.2486, 0.7514, 0.263], ["Ge", 0.5014, 0.9986, 0.263], ["Ge", 0.7486, 0.2514, 0.263], ["Ge", 0.5014, 0.4986, 0.263], ["Ge", 0.7486, 0.7514, 0.263], ["Ge", 0.3736, 0.1236, 0.219], ["Ge", 0.3736, 0.6236, 0.219], ["Ge", 0.8736, 0.1236, 0.219], ["Ge", 0.8736, 0.6236, 0.219], ["Si", 0.1264, 0.3764, 0.219], ["Si", 0.1264, 0.8764, 0.219], ["Si", 0.6264, 0.3764, 0.219], ["Si", 0.6264, 0.8764, 0.219], ["Si", 0.2486, 0.9986, 0.176], ["Si", 0.2486, 0.4986, 0.176], ["Si", 0.7486, 0.9986, 0.176], ["Si", 0.7486, 0.4986, 0.176], ["Ge", 0.0014, 0.2514, 0.176], ["Ge", 0.0014, 0.7514, 0.176], ["Ge", 0.5014, 0.2514, 0.176], ["Ge", 0.5014, 0.7514, 0.176], ["Ge", 0.1264, 0.1236, 0.132], ["Ge", 0.3736, 0.3764, 0.132], ["Ge", 0.1264, 0.6236, 0.132], ["Ge", 0.3736, 0.8764, 0.132], ["Ge", 0.6264, 0.1236, 0.132], ["Ge", 0.8736, 0.3764, 0.132], ["Ge", 0.6264, 0.6236, 0.132], ["Ge", 0.8736, 0.8764, 0.132], ["Ge", 0.0001, 0.0053, 0.0861], ["Ge", 0.2458, 0.2529, 0.0876], ["Ge", 0.0032, 0.5026, 0.0867], ["Ge", 0.2468, 0.7494, 0.0883], ["Ge", 0.4993, 0.0063, 0.0861], ["Ge", 0.7458, 0.2475, 0.0841], ["Ge", 0.5032, 0.4994, 0.0847], ["Ge", 0.7538, 0.7462, 0.0873], ["Ge", 0.3716, 0.1368, 0.0416], ["Ge", 0.3713, 0.6281, 0.0416], ["Ge", 0.8757, 0.1256, 0.037], ["Ge", 0.8818, 0.627, 0.0404], ["Si", 0.1297, 0.3819, 0.0432], ["Si", 0.1395, 0.8886, 0.0466], ["Si", 0.6207, 0.3699, 0.0388], ["Si", 0.6374, 0.8794, 0.0464], ["Si", 0.2717, 0.9902, 0.0006], ["Si", 0.2571, 0.4938, 0.999], ["Si", 0.7601, 0.98, 0.9985], ["Si", 0.7718, 0.4764, 0.0041], ["Ge", 0.9891, 0.2811, 0.996], ["Ge", 0.0004, 0.7873, 0.0011], ["Ge", 0.4549, 0.2806, 0.9882], ["Ge", 0.4716, 0.8024, 0.0085], ["Si", 0.6054, 0.1242, 0.5114], ["N", 0.351, 0.4055, 0.9699], ["O", 0.2174, 0.5721, 0.6204], ["Sc", 0.6888, 0.7574, 0.7689], ["Sc", 0.8678, 0.0495, 0.5612], ["Si", 0.6953, 0.5722, 0.9203], ["Si", 0.8976, 0.6393, 0.7942], ["O", 0.6849, 0.058, 0.5471], ["O", 0.9874, 0.7277, 0.5052], ["O", 0.1771, 0.6804, 0.7519], ["Sc", 0.9138, 0.9596, 0.7839], ["Si", 0.1521, 0.6603, 0.928], ["Sc", 0.9982, 0.7907, 0.7108], ["N", 0.3905, 0.5748, 0.7363], ["N", 0.747, 0.9171, 0.8782], ["O", 0.7703, 0.694, 0.9084], ["Sc", 0.6215, 0.7755, 0.8759], ["N", 0.2652, 0.2092, 0.575], ["O", 0.6713, 0.0273, 0.9626], ["N", 0.0767, 0.7904, 0.9474], ["Si", 0.0999, 0.0882, 0.7549], ["O", 0.9862, 0.3328, 0.8614], ["O", 0.5752, 0.7771, 0.8164], ["O", 0.061, 0.0055, 0.5857], ["N", 0.8878, 0.7791, 0.7749], ["N", 0.7083, 0.4708, 0.5465], ["N", 0.3709, 0.0617, 0.8098], ["N", 0.4326, 0.1922, 0.9394], ["O", 0.5548, 0.5701, 0.4646], ["O", 0.1537, 0.8116, 0.6124], ["N", 0.2944, 0.6772, 0.9075], ["O", 0.3179, 0.8328, 0.8354], ["O", 0.2425, 0.4382, 0.5524], ["O", 0.4456, 0.7151, 0.5406], ["N", 0.2298, 0.1572, 0.7426], ["O", 0.4559, 0.4217, 0.8545], ["Sc", 0.1511, 0.11, 0.5348], ["O", 0.6787, 0.3503, 0.8226], ["Sc", 0.1461, 0.2955, 0.7016], ["O", 0.0716, 0.0612, 0.8065], ["O", 0.2342, 0.9112, 0.8991], ["O", 0.0618, 0.6023, 0.8946], ["Si", 0.6875, 0.0396, 0.7537], ["O", 0.1424, 0.4513, 0.7308], ["O", 0.0525, 0.2539, 0.9452], ["O", 0.9442, 0.2158, 0.5561], ["O", 0.8606, 0.8915, 0.4518], ["Si", 0.8547, 0.7474, 0.5304], ["O", 0.87, 0.3861, 0.9836], ["Sc", 0.2229, 0.0122, 0.8422], ["O", 0.8329, 0.7584, 0.6841], ["N", 0.6994, 0.5892, 0.6308], ["N", 0.7612, 0.5915, 0.804], ["Si", 0.7035, 0.7158, 0.6645], ["Sc", 0.8122, 0.3336, 0.8655], ["O", 0.5808, 0.4951, 0.7683], ["Sc", 0.1039, 0.4695, 0.857], ["N", 0.5397, 0.4485, 0.6852], ["Si", 0.5771, 0.4924, 0.6355], ["O", 0.4695, 0.8638, 0.8965], ["Sc", 0.3451, 0.3167, 0.5282], ["Sc", 0.5178, 0.2607, 0.8391], ["N", 0.4247, 0.2894, 0.7834], ["Sc", 0.8289, 0.2375, 0.73], ["O", 0.4741, 0.4592, 0.543], ["Sc", 0.5203, 0.0348, 0.9296], ["Sc", 0.6069, 0.262, 0.6704], ["O", 0.6944, 0.1708, 0.4751], ["N", 0.5922, 0.9247, 0.747], ["N", 0.5953, 0.3572, 0.6116], ["Si", 0.0988, 0.6308, 0.502], ["Si", 0.3426, 0.1706, 0.776], ["Sc", 0.8737, 0.8445, 0.9131], ["Sc", 0.0144, 0.1697, 0.8897], ["Si", 0.5906, 0.3788, 0.5592], ["O", 0.551, 0.2508, 0.5339], ["N", 0.8683, 0.3567, 0.4659], ["O", 0.1768, 0.6766, 0.5413], ["O", 0.0583, 0.9531, 0.7409], ["Sc", 0.3386, 0.5847, 0.5675], ["O", 0.1898, 0.1527, 0.8794], ["O", 0.1667, 0.5741, 0.9699], ["Sc", 0.3876, 0.5033, 0.9062], ["Sc", 0.8225, 0.9487, 0.6649], ["O", 0.4531, 0.5584, 0.6199], ["O", 0.0056, 0.1878, 0.7364], ["O", 0.5209, 0.1182, 0.6465], ["Sc", 0.4009, 0.4632, 0.7948], ["Si", 0.3354, 0.8081, 0.8856], ["O", 0.8292, 0.1538, 0.8753], ["O", 0.8005, 0.3919, 0.7559], ["Sc", 0.5112, 0.8482, 0.6956], ["N", 0.4974, 0.03, 0.4944], ["O", 0.275, 0.3516, 0.6599], ["Si", 0.1125, 0.9496, 0.6299], ["N", 0.6474, 0.8553, 0.6491], ["Sc", 0.4027, 0.8924, 0.5302], ["O", 0.8502, 0.6541, 0.569], ["Sc", 0.5916, 0.6167, 0.5198], ["Si", 0.7299, 0.0545, 0.8562], ["Si", 0.7119, 0.4557, 0.7878], ["O", 0.7485, 0.452, 0.9017], ["N", 0.8987, 0.4289, 0.5946], ["N", 0.7531, 0.0494, 0.8026], ["N", 0.6124, 0.6837, 0.7097], ["O", 0.599, 0.1126, 0.87], ["Si", 0.3072, 0.7014, 0.7283], ["O", 0.0319, 0.5013, 0.4965], ["Si", 0.182, 0.6955, 0.6452], ["Sc", 0.8992, 0.3773, 0.5328], ["O", 0.0108, 0.9785, 0.9023], ["Sc", 0.4495, 0.8951, 0.7948], ["O", 0.2301, 0.4993, 0.8067], ["O", 0.8176, 0.0112, 0.7277], ["O", 0.2247, 0.2202, 0.4887], ["O", 0.1766, 0.6541, 0.4603], ["Sc", 0.1783, 0.3531, 0.6063], ["N", 0.4023, 0.9238, 0.9825], ["O", 0.2386, 0.4057, 0.8937], ["O", 0.3797, 0.3714, 0.4591], ["O", 0.6953, 0.5564, 0.971], ["N", 0.0145, 0.5554, 0.7987], ["O", 0.0566, 0.2751, 0.6471], ["O", 0.2274, 0.0171, 0.6469], ["N", 0.7341, 0.7311, 0.4996], ["O", 0.8635, 0.8845, 0.9784], ["Sc", 0.0892, 0.8489, 0.5476], ["O", 0.7858, 0.281, 0.6736], ["O", 0.3762, 0.8204, 0.7445], ["N", 0.8011, 0.0709, 0.6202], ["O", 0.0043, 0.9223, 0.662], ["Sc", 0.3444, 0.514, 0.6695], ["O", 0.6541, 0.1687, 0.7324], ["O", 0.5613, 0.6084, 0.9048], ["Sc", 0.2501, 0.2531, 0.9283], ["Sc", 0.6187, 0.0085, 0.6078], ["O", 0.2318, 0.9447, 0.5324], ["N", 0.1706, 0.0386, 0.966], ["Si", 0.1383, 0.5447, 0.7693], ["O", 0.4504, 0.9782, 0.583], ["O", 0.0229, 0.02, 0.4974], ["Sc", 0.8939, 0.2637, 0.6229], ["Si", 0.7917, 0.5329, 0.5893], ["O", 0.3711, 0.8527, 0.46], ["O", 0.0648, 0.6781, 0.673], ["Si", 0.1233, 0.9359, 0.9325], ["Sc", 0.358, 0.0989, 0.6157], ["O", 0.8944, 0.8704, 0.5529], ["Si", 0.5374, 0.5539, 0.7229], ["N", 0.3033, 0.7165, 0.6759]]}, "definitions": "The barrier for holes is the channel's valence edge less the insulator's, and that for electrons is the insulator's conduction edge less the channel's. By our own rule, the glass's valence edge passes over one filled level for every 20 anions, which in oxides usually puts it 0.2 to 0.7 eV under the highest, and with nitrogen can put it further. Its conduction edge passes over up to as many empty levels that are spread over fewer than ten atoms.", "run_times": ["r²SCAN and HSE06 on the channel's crystal in our DFT code (8 atoms): 227 s on 16 vCPUs (AMD EPYC).", "melt, quench and vibrations of the glass with PET-MAD, 6 runs (112 atoms): 1,580 to 2,376 s each on 4 vCPUs (AMD EPYC, Intel Xeon).", "r²SCAN relaxation of the glass in our DFT code, 6 runs (112 atoms): 109 to 357 s each on 16 vCPUs (AMD EPYC, Intel Xeon).", "levels of the glass in our DFT code, once with HSE06 and twice with dielectric-dependent PBE0, 6 runs (112 atoms): 243 to 431 s each on 16 vCPUs (AMD EPYC, Intel Xeon).", "melt and quench of the insulator on the channel with PET-MAD, 10 runs (238 atoms): 592 to 5,732 s each on 16 vCPUs (AMD EPYC, Intel Xeon).", "r²SCAN relaxation of the stack in our DFT code, 10 runs (238 atoms): 177 to 465 s each on 16 vCPUs (AMD EPYC, Intel Xeon)."]}